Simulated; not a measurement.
{"material": "amorphous SiO₂/largely crystalline HfO₂ with an oxide layer of 75% Tc and 25% Be", "family": "dipole layers between amorphous silica and largely crystalline hafnia", "design": {"dopant": "Be", "codopant": "Tc", "share": 75}, "added_cations_1e14_per_cm2": {"Be": 1.81, "Tc": 5.44}, "method": "Learned potentials made this structure. NEP89 quenched the two films, and PET-MAD relaxed them, and then, with every mass set to 25 u, melted the middle of the stack at 5000 K, held it at 3200 K for 4.5 ps, cooled it to 1400 K in 9 ps and then to 100 K, and relaxed it. r²SCAN at 500 eV (PAW, Γ point, dipole correction) then relaxed it for up to 12 steps, towards 0.12 eV/Å. Atoms tagged 0 stayed where the potentials put them, and those tagged 2 moved as one body. The undoped stacks' and crystalline oxides' values were calculated beforehand in the DFT code, with the same PAW files. A threshold shift is the vacuum step of a blank, which is the same stack with a layer of HfO₂, less this stack's. In trials with Tc alone, no chain of bonds joined the silica to the hafnia in 8 of 11 cells. The shift of such a cell is that of two separate faces with the oxide between them, and not of a bonded gate stack.", "check_against_measurements": "This method missed its check: for six elements, differences between mean shifts were 0.32 V off, where 0.25 was allowed and predicting no change gives 0.44. That supports a large change's direction, and not its size. The other quantities are unchecked. No measured shift was compared for Be. No measured shift was compared for Tc.", "limits": "There is no silicon channel, gate metal or fixed charge, and the layer was put at the interface by hand. The potentials have no explicit long-range electrostatics. PET-MAD's energies favour large dipoles more than r²SCAN's do, so it probably exaggerates differences between layers. The slab's free faces can set its gap. The melt's height is fixed by an assumed volume for each oxide, which the added thickness mostly repeats.", "note": "This is one small glass. Its step scatters from glass to glass by 0.6 to 1.2 V, depending on the layer, so only the mean of many is a prediction. A state's shares are as the DFT code divides it among the atoms, and another division would give other shares.", "zero_of_the_shifts": "The blank only adds HfO₂ to HfO₂, which should shift nothing, yet its vacuum step lies 0.26 ± 0.05 V from that of the stack with no layer, for an unknown cause. So the zero of these shifts is unsure by about that much, and those from the blank were mostly more negative than the measured ones.", "r2SCAN": {"vacuum_step_hafnia_less_silica_eV": -0.185, "slab_gap_eV": 1.275, "highest_filled_state_shares": {"Si": 0.0, "O": 0.95, "Hf": 0.05, "Tc": 0.0, "Be": 0.0}, "lowest_empty_state_shares": {"Si": 0.01, "O": 0.49, "Hf": 0.0, "Tc": 0.5, "Be": 0.01}, "threshold_shift_V": -1.907, "largest_force_left_eV_per_angstrom": 0.108, "dopants": {"Be": {"effective_coordination_number": 3.44, "oxygen_bond_angstrom": 1.586, "share_of_its_oxygens_on_Si": 0.29, "share_of_its_oxygens_on_Hf": 0.43}, "Tc": {"effective_coordination_number": 3.84, "oxygen_bond_angstrom": 1.715, "share_of_its_oxygens_on_Si": 0.08, "share_of_its_oxygens_on_Hf": 0.29}}, "Si_O_Si_bridges": 46, "oxygens_on_one_Si": 4, "O_O_bonds": 0}, "structure_from_the_learned_potentials": {"cell_angstrom": [10.5, 10.5, 31.0], "elements": "Si O Si Si Si O O O O Si O O Si O O O O O Si O O Si O O Si Si O Si O Si O O O O Si O O Si O Si O O O Si Si O Si Si Si O Si O O O Si O O O O O O O O Si O O O O O Si O O O Hf Hf Hf Hf Hf Hf O Hf O Hf O O O O O Hf Hf O O O O Hf O O O Hf O O O O O Hf O O O O Hf Hf Hf Hf O O O O O O O O Hf O Hf O O O Hf O O O O Hf O O O O Hf O Hf O O Hf O O O O O Tc Tc O O O O O Be Tc O O O Tc O O O O O O O Be Tc Tc O O O O", "tags": "1111011000111011111000110010011000100100011110010011110001100100001101111212212111112121222112222111121212112122121122111121122111221122222212221111111111111111111111111111111", "positions_angstrom": [[8.881, 8.599, 11.78], [9.835, 7.617, 12.619], [6.122, 7.676, 11.567], [2.33, 7.352, 9.393], [8.864, 7.868, 6.251], [10.212, 2.059, 11.745], [1.689, 6.143, 10.275], [5.533, 2.681, 6.588], [7.373, 4.471, 5.948], [2.384, 2.802, 8.804], [0.11, 6.521, 14.868], [9.284, 3.941, 10.238], [5.129, 4.928, 11.592], [10.433, 10.126, 8.479], [4.557, 10.109, 10.321], [8.777, 1.132, 9.727], [8.972, 8.192, 10.208], [5.83, 1.832, 10.134], [7.857, 7.458, 9.283], [9.747, 3.645, 5.3], [7.304, 3.575, 8.393], [9.928, 2.061, 5.68], [0.615, 3.6, 19.795], [2.957, 10.125, 12.538], [4.35, 5.27, 8.708], [6.373, 3.944, 7.099], [2.514, 8.57, 10.438], [0.784, 9.171, 7.467], [3.167, 4.187, 8.589], [2.014, 5.546, 11.757], [0.939, 4.338, 11.926], [6.188, 0.344, 5.57], [8.029, 0.079, 7.415], [1.421, 7.861, 8.153], [0.14, 3.369, 10.904], [2.064, 2.247, 7.341], [4.922, 0.519, 7.922], [6.112, 2.077, 11.706], [10.311, 8.581, 6.33], [8.949, 4.845, 6.081], [3.718, 6.763, 8.788], [1.074, 8.918, 14.129], [7.351, 8.436, 12.299], [8.525, 4.509, 8.943], [4.665, 0.936, 9.456], [1.906, 10.106, 6.784], [2.13, 1.106, 6.207], [8.977, 1.095, 11.341], [5.07, 1.144, 6.422], [5.334, 5.141, 7.44], [3.643, 9.289, 11.35], [9.353, 10.137, 11.916], [5.057, 1.184, 12.593], [7.909, 5.877, 9.482], [7.746, 10.481, 5.809], [3.649, 1.097, 5.624], [9.071, 6.394, 5.576], [5.227, 4.904, 9.992], [5.823, 3.591, 12.159], [9.815, 1.931, 7.309], [0.899, 1.515, 5.209], [9.514, 3.884, 14.731], [9.45, 4.824, 7.638], [9.256, 0.728, 8.248], [8.181, 7.773, 7.736], [7.981, 8.925, 5.37], [3.542, 5.033, 11.945], [7.616, 1.624, 12.035], [8.751, 1.072, 5.092], [0.596, 7.508, 13.613], [6.412, 7.84, 9.951], [1.05, 2.997, 9.642], [6.876, 0.139, 17.687], [7.037, 9.158, 25.479], [5.071, 2.236, 20.618], [8.787, 6.574, 24.38], [5.285, 1.322, 24.377], [1.065, 10.137, 18.527], [5.285, 6.571, 24.381], [5.303, 6.375, 22.171], [3.407, 10.127, 21.866], [8.41, 7.752, 18.117], [7.099, 10.313, 21.787], [8.741, 0.984, 22.211], [1.784, 10.453, 25.848], [8.721, 9.012, 22.027], [0.04, 5.165, 23.901], [5.328, 4.568, 16.49], [0.036, 9.16, 25.48], [1.785, 6.572, 24.384], [0.032, 10.414, 23.895], [1.922, 6.208, 22.158], [1.733, 1.088, 22.202], [3.534, 10.41, 23.893], [0.036, 3.908, 25.481], [7.037, 2.435, 24.089], [1.783, 2.759, 25.905], [7.743, 4.851, 17.942], [7.164, 5.067, 21.814], [2.179, 0.96, 14.345], [1.909, 1.367, 18.393], [8.787, 8.009, 25.907], [5.589, 6.75, 18.179], [5.285, 10.45, 25.85], [5.378, 7.531, 20.286], [0.037, 7.691, 24.089], [3.268, 3.466, 20.712], [8.651, 6.437, 22.243], [8.784, 10.451, 25.854], [3.638, 5.162, 21.758], [8.787, 1.323, 24.379], [3.536, 9.158, 25.478], [8.715, 7.598, 20.572], [1.786, 8.012, 25.908], [5.078, 9.032, 21.632], [10.345, 4.8, 17.208], [7.038, 10.408, 23.894], [3.535, 7.684, 24.092], [7.11, 2.416, 16.256], [10.249, 6.257, 19.898], [5.315, 1.083, 22.298], [9.516, 4.461, 19.28], [0.035, 2.442, 24.087], [1.533, 7.394, 20.528], [7.065, 6.498, 15.77], [7.037, 7.685, 24.09], [8.783, 5.2, 25.851], [1.767, 2.1, 20.225], [10.408, 8.748, 20.135], [4.719, 0.689, 15.307], [5.286, 2.758, 25.904], [3.532, 5.158, 23.898], [10.413, 10.195, 21.805], [7.037, 6.359, 20.25], [7.033, 5.159, 23.896], [3.535, 2.435, 24.09], [5.284, 5.2, 25.854], [3.534, 3.907, 25.481], [8.787, 2.759, 25.907], [1.783, 1.324, 24.376], [0.25, 0.695, 20.114], [5.286, 8.01, 25.904], [7.036, 3.906, 25.479], [1.786, 5.202, 25.86], [2.372, 8.82, 19.308], [2.621, 9.806, 16.925], [4.933, 9.136, 18.825], [7.12, 8.929, 20.077], [7.087, 1.886, 17.837], [9.369, 8.673, 17.014], [1.773, 6.66, 12.895], [6.055, 6.145, 12.095], [4.674, 8.228, 11.988], [6.524, 0.822, 20.07], [8.599, 2.346, 18.494], [6.367, 9.993, 19.113], [3.88, 1.356, 14.027], [8.344, 3.948, 20.751], [4.89, 8.635, 16.116], [3.586, 0.893, 20.341], [0.163, 4.819, 15.505], [0.469, 8.09, 17.158], [3.284, 1.749, 9.619], [3.543, 6.563, 20.229], [3.935, 3.002, 14.249], [1.665, 4.151, 15.214], [8.78, 8.618, 15.447], [9.644, 10.329, 17.546], [1.896, 10.048, 13.643], [3.817, 8.638, 17.4], [6.442, 5.669, 17.092], [3.082, 7.129, 17.334], [5.514, 3.868, 21.683], [1.758, 8.935, 21.902], [5.746, 2.74, 18.616]]}, "structure_after_r2SCAN": {"cell_angstrom": [10.5, 10.5, 31.0], "elements": "Si O Si Si Si O O O O Si O O Si O O O O O Si O O Si O O Si Si O Si O Si O O O O Si O O Si O Si O O O Si Si O Si Si Si O Si O O O Si O O O O O O O O Si O O O O O Si O O O Hf Hf Hf Hf Hf Hf O Hf O Hf O O O O O Hf Hf O O O O Hf O O O Hf O O O O O Hf O O O O Hf Hf Hf Hf O O O O O O O O Hf O Hf O O O Hf O O O O Hf O O O O Hf O Hf O O Hf O O O O O Tc Tc O O O O O Be Tc O O O Tc O O O O O O O Be Tc Tc O O O O", "tags": "1111011000111011111000110010011000100100011110010011110001100100001101111212212111112121222112222111121212112122121122111121122111221122222212221111111111111111111111111111111", "positions_angstrom": [[8.869, 8.597, 11.775], [9.832, 7.609, 12.586], [6.112, 7.661, 11.568], [2.325, 7.344, 9.393], [8.864, 7.868, 6.251], [10.221, 2.045, 11.737], [1.674, 6.134, 10.261], [5.533, 2.681, 6.588], [7.373, 4.471, 5.948], [2.384, 2.802, 8.804], [0.059, 6.49, 14.835], [9.287, 3.933, 10.23], [5.118, 4.916, 11.586], [10.433, 10.126, 8.479], [4.524, 10.091, 10.304], [8.777, 1.131, 9.726], [8.951, 8.206, 10.199], [5.833, 1.799, 10.15], [7.846, 7.458, 9.281], [9.747, 3.645, 5.3], [7.304, 3.575, 8.393], [9.928, 2.061, 5.68], [0.498, 3.641, 19.758], [2.956, 10.132, 12.545], [4.35, 5.27, 8.708], [6.373, 3.944, 7.099], [2.498, 8.55, 10.456], [0.784, 9.171, 7.467], [3.167, 4.187, 8.589], [1.999, 5.54, 11.745], [0.931, 4.329, 11.918], [6.188, 0.344, 5.57], [8.029, 0.079, 7.415], [1.421, 7.861, 8.153], [0.137, 3.359, 10.899], [2.064, 2.247, 7.341], [4.922, 0.519, 7.922], [6.108, 2.053, 11.728], [10.311, 8.581, 6.33], [8.949, 4.845, 6.081], [3.718, 6.763, 8.788], [1.064, 8.885, 14.126], [7.34, 8.425, 12.291], [8.524, 4.51, 8.943], [4.662, 0.926, 9.459], [1.906, 10.106, 6.784], [2.13, 1.106, 6.207], [8.975, 1.094, 11.342], [5.07, 1.144, 6.422], [5.334, 5.141, 7.44], [3.632, 9.278, 11.353], [9.332, 10.134, 11.917], [5.094, 1.124, 12.618], [7.915, 5.878, 9.486], [7.746, 10.481, 5.809], [3.649, 1.097, 5.624], [9.071, 6.394, 5.576], [5.231, 4.897, 9.985], [5.783, 3.567, 12.153], [9.815, 1.931, 7.309], [0.899, 1.515, 5.209], [9.401, 3.886, 14.809], [9.45, 4.824, 7.638], [9.256, 0.728, 8.248], [8.181, 7.773, 7.736], [7.981, 8.925, 5.37], [3.529, 5.031, 11.916], [7.627, 1.645, 12.038], [8.751, 1.072, 5.092], [0.575, 7.483, 13.603], [6.396, 7.823, 9.948], [1.051, 2.986, 9.641], [6.77, 0.172, 17.734], [6.938, 9.224, 25.517], [4.954, 2.31, 20.653], [8.688, 6.64, 24.418], [5.185, 1.388, 24.415], [0.975, 10.197, 18.553], [5.185, 6.638, 24.419], [5.208, 6.445, 22.206], [3.313, 10.215, 21.908], [8.282, 7.828, 18.104], [7.021, 10.397, 21.818], [8.646, 1.053, 22.228], [1.684, 10.519, 25.886], [8.628, 9.084, 22.053], [-0.06, 5.231, 23.939], [5.268, 4.611, 16.504], [-0.063, 9.227, 25.518], [1.685, 6.638, 24.422], [-0.067, 10.481, 23.934], [1.825, 6.275, 22.186], [1.637, 1.159, 22.239], [3.434, 10.476, 23.931], [-0.064, 3.974, 25.52], [6.937, 2.501, 24.128], [1.684, 2.825, 25.943], [7.68, 4.921, 17.938], [7.061, 5.139, 21.855], [2.168, 0.893, 14.391], [1.82, 1.417, 18.409], [8.687, 8.076, 25.945], [5.507, 6.789, 18.192], [5.185, 10.517, 25.888], [5.28, 7.59, 20.334], [-0.063, 7.757, 24.128], [3.149, 3.529, 20.768], [8.545, 6.507, 22.275], [8.684, 10.517, 25.892], [3.542, 5.229, 21.799], [8.687, 1.389, 24.417], [3.436, 9.224, 25.516], [8.614, 7.661, 20.612], [1.686, 8.078, 25.946], [4.955, 9.092, 21.657], [10.302, 4.882, 17.228], [6.938, 10.474, 23.932], [3.435, 7.75, 24.13], [6.985, 2.44, 16.313], [10.128, 6.309, 19.935], [5.21, 1.157, 22.325], [9.389, 4.52, 19.336], [-0.064, 2.509, 24.125], [1.444, 7.451, 20.558], [6.974, 6.565, 15.767], [6.937, 7.751, 24.128], [8.683, 5.267, 25.889], [1.666, 2.165, 20.24], [10.317, 8.794, 20.176], [4.718, 0.752, 15.315], [5.186, 2.825, 25.942], [3.432, 5.224, 23.936], [10.328, 10.248, 21.845], [6.942, 6.418, 20.28], [6.934, 5.225, 23.934], [3.435, 2.502, 24.128], [5.184, 5.266, 25.892], [3.435, 3.973, 25.519], [8.688, 2.825, 25.945], [1.683, 1.39, 24.414], [0.18, 0.734, 20.146], [5.186, 8.076, 25.942], [6.936, 3.973, 25.517], [1.686, 5.268, 25.898], [2.277, 8.856, 19.299], [2.513, 9.838, 16.924], [4.825, 9.183, 18.848], [7.012, 8.992, 20.115], [6.96, 1.922, 17.897], [9.282, 8.709, 17.008], [1.76, 6.644, 12.885], [6.043, 6.131, 12.092], [4.667, 8.224, 11.988], [6.411, 0.887, 20.092], [8.47, 2.397, 18.55], [6.25, 10.04, 19.157], [3.852, 1.312, 14.01], [8.249, 4.003, 20.811], [4.802, 8.691, 16.149], [3.481, 0.963, 20.362], [0.088, 4.812, 15.534], [0.357, 8.07, 17.156], [3.29, 1.755, 9.621], [3.454, 6.617, 20.262], [3.854, 2.968, 14.132], [1.566, 4.096, 15.242], [8.709, 8.654, 15.435], [9.581, 10.363, 17.543], [1.881, 10.02, 13.657], [3.71, 8.677, 17.422], [6.366, 5.733, 17.095], [2.993, 7.16, 17.367], [5.404, 3.951, 21.694], [1.68, 9.0, 21.914], [5.625, 2.809, 18.651]]}, "run_times": ["melt and quench of 2 cells with the learned potential PET-MAD, 64 runs (175 atoms): 2,237 to 7,540 s each on 4 vCPUs (AMD EPYC, Intel Xeon).", "r²SCAN relaxation, 126 runs (175 atoms): 213 to 1,659 s each on 16 vCPUs (AMD EPYC, Intel Xeon).", "HSE06 single point, 3 runs (175 atoms): 982 to 1,616 s each on 16 vCPUs (AMD EPYC, Intel Xeon)."]}